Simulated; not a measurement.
{"formula": "NaPO3NH3", "space_group": "P6_3", "property": "quasiparticle band gap", "method": {"name": "G₀W₀ from r²SCAN, without phonons or spin–orbit coupling", "program": "dft", "known_error": "In our tests on 11 crystals to which it gave over 7 eV, G₀W₀ from r²SCAN missed the measured band gap by 0.45 eV on average and by up to 0.9, and was too wide in all five oxides and too narrow in three of four fluorides."}, "notes": ["Excitons absorb light below this gap: by some tens of meV in a covalent semiconductor, by up to several tenths of an eV in an oxide, and by 1 to 4 eV where molecular ions or separate groups, such as NO₂⁻ or VO₄³⁻, hold them.", "The DFT code gives the quasiparticle levels, and our own scripts extrapolate them in plane waves and k-points and interpolate them onto a denser mesh of k-points.", "Coordinates of k are in the reciprocal axes of the conventional cell."], "caution": "Some of these results are doubtful; see the notes after them.", "structure": {"cell": {"a": 5.743, "c": 5.995}, "sites": [["Na", "2a", 0, 0, 0], ["P", "2b", "1/3", "2/3", 0.1901], ["O", "6c", 0.1495, 0.3739, 0.2485], ["N", "2b", "1/3", "2/3", 0.8923], ["H", "6c", 0.1549, 0.6473, 0.8314]], "relaxed_in": "r²SCAN", "starting_structure": "a calculated one from the Materials Project"}, "values": {"band_gap_eV": 8.79, "gap_type": "direct, or nearly so", "valence_top_at": "Γ", "conduction_bottom_at": "Γ", "least_direct_gap_eV": 8.79, "numerical_error_eV": 0.1, "quasiparticle_weight_at_valence_top": 0.81, "quasiparticle_weight_at_conduction_bottom": 0.88, "gap_between_the_same_states_in_r²SCAN_eV": 5.9, "gap_between_the_same_states_with_bare_exchange_eV": 15.4}, "ground_state": {"method": "r²SCAN", "program": "dft", "energy_above_hull_meV_per_atom": 0, "band_gap_eV": 5.9, "magnetic_order": "none"}, "notes_on_the_results": {"notes": ["Other k-points, in another valley or along a flat band, lie so near an edge in energy that whether the gap is direct is too close to tell. Taken at face value, the valence band is 0.02 eV lower at a point near k = (0, 0, 0.25) than at Γ.", "On 64 k-points, with the screening and the empty bands cut off at 100 eV, G₀W₀'s gap is an unconverged 8.17 eV. Extrapolating the mesh, from 36 and 64 points, changes that by 0.00 eV. Extrapolating the basis, by runs with harder PAW files and cutoffs of up to 260 eV on a coarser mesh, and by a remainder that is fitted to higher cutoffs in small cells, changes it by +0.63 eV. The numerical error is about ±0.10 eV, mostly from the basis.", "Leaving out phonons usually makes so wide a gap wider than the real one, but G₀W₀ itself can fall short here, and the two errors then partly cancel: against measured gaps with the phonons' narrowing removed, G₀W₀ from r²SCAN was 0.3 eV too narrow in MgO and 0.9 in LiF."]}, "run_times": {"this_property": ["G₀W₀@r²SCAN quasiparticle energies with their ground state, 4 runs (18 atoms): from 12 s (2×2×2 k-mesh, 429 bands, 100 eV screening cutoff) to 41 s (36 k-points, 429 bands, 100 eV screening cutoff) on 4 vCPUs (Intel Xeon), summing to 1.8 min.", "G₀W₀@r²SCAN quasiparticle energies with their ground state, 2 runs (18 atoms): 12 s (2×2×2 k-mesh, 1,670 bands, 260 eV screening cutoff) and 30 s (4×4×4 k-mesh, 429 bands, 100 eV screening cutoff) on 16 vCPUs.", "r²SCAN single point with band energies (18 atoms, 4×4×4 k-mesh, bands at 14 k-points): 9 s on 4 vCPUs (Intel Xeon).", "Together these used 19 vCPU-minutes."]}}